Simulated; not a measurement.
{"formula": "FeNiCuGe2", "space_group": "Pmma", "property": "orbital make-up of the electronic states", "method": {"name": "r²SCAN, with Löwdin's projections of the states", "program": "our DFT code", "known_error": "In our tests on 61 crystals, our DFT code and VASP agreed within 0.05 eV on a centre and 1 point on a share nine times in ten, but another choice of orbitals often changes a share by 10 to 60% of itself, and typically moves a centre by 0.1 eV, or by 0.3 for an early metal's d and 0.7 for a metal's p."}, "notes": ["Our DFT code projects the states on free atoms' orbitals, made orthogonal by Löwdin's method, and our own script averages over energy, so counts and shares are approximate.", "A shell's centre is the mean energy of the middle 80% of its filled states, over all its element's atoms, and its marks are the means around their 10% and 90% points. Its count includes its share of the bonds, so a formally empty shell has one too.", "Energies are from the Fermi level, and states are counted down to −12 eV, or −17 for Ge 4s and Ge 4p. A shell may have gaps between its marks, so its centre is a mean and needn't be a level. Weight in a distant band can pull a mark far out, and the centre too.", "Densities of states are of both spins, and are converged to about 5%, except beside narrow peaks and in dips. Those at the Fermi level are averaged over about 0.1 eV, so beside a steep edge they take in its tail.", "The rest of the states lies in shells that aren't named, such as most elements' outer s, or in no orbital, as between the atoms. Most metals' empty p shells aren't projected on, so their neighbours' counts and shares take in part of that weight.", "The remaining notes are on the crystal's structure and ground state.", "r²SCAN puts the magnetic metals Cr, Fe and Co too low in energy beside many of their compounds, so one that has been made can seem unstable, most of all where that element is among its competing phases.", "r²SCAN can give a metal moments that are too large, or that the real one lacks, and can choose the wrong order."], "values": {"filled_shells": {"Fe 3d": {"electrons_per_atom": 6.9, "centre_eV": -2.62, "lower_mark_eV": -4.8, "upper_mark_eV": -0.7}, "Ni 3d": {"electrons_per_atom": 8.9, "centre_eV": -2.37, "lower_mark_eV": -4.4, "upper_mark_eV": -1.0}, "Cu 3d": {"electrons_per_atom": 9.7, "centre_eV": -3.47, "lower_mark_eV": -4.8, "upper_mark_eV": -2.1}, "Ge 4s": {"electrons_per_atom": 1.5, "centre_eV": -9.42, "lower_mark_eV": -11.5, "upper_mark_eV": -4.3}, "Ge 4p": {"electrons_per_atom": 3.0, "centre_eV": -4.12, "lower_mark_eV": -7.5, "upper_mark_eV": -1.1}}, "states_at_the_fermi_level_per_eV_per_atom": 0.39, "mean_states_per_eV_per_atom_in_ranges_from_the_fermi_level": {"−1.5 to 0 eV": 0.64, "−0.3 to 0 eV": 0.46, "0 to 0.3 eV": 0.33, "0 to 1.5 eV": 0.46}, "shares_at_the_fermi_level_percent": {"Fe 3d": 37, "Ge 4p": 27, "Ni 3d": 21, "Cu 3d": 5, "Ge 4s": 3, "the rest": 8}, "states_at_the_fermi_level_per_eV_per_atom_of_its_element": {"Fe 3d": 0.71, "Ni 3d": 0.42, "Cu 3d": 0.088, "Ge 4s": 0.026, "Ge 4p": 0.26}}, "structure": {"cell": {"a": 4.996, "b": 3.875, "c": 6.78}, "sites": [["Fe", "2a", 0, 0, 0], ["Ni", "2e", 0.25, 0, 0.3391], ["Cu", "2d", 0, 0.5, 0.5], ["Ge", "2e", 0.25, 0, 0.6882], ["Ge", "2f", 0.25, 0.5, 0.1283]], "relaxed_in": "r²SCAN", "starting_structure": "a calculated one, made by putting other elements into a structure from the Materials Project or the Crystallography Open Database and relaxing it with the learned potential PET-OMat"}, "ground_state": {"method": "r²SCAN", "program": "our DFT code", "energy_above_hull_meV_per_atom": 40, "magnetic_order": "antiferromagnetic"}, "notes_on_the_results": {"notes": ["Within 1.5 eV of the Fermi level the density of states, per eV and atom and averaged over about 0.1 eV, is highest (0.91) at the lower end of that range. Within 1.5 eV of the Fermi level it is lowest (0.31) at +0.20 eV."]}, "run_times": {"this_property": ["Our DFT code, r²SCAN single point with density of states (20 atoms, 210 k-points, 1,170-point k-mesh for the density of states, spin-polarised): 1.9 min on 16 vCPUs (AMD EPYC)."]}}